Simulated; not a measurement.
{"series": "Grain boundaries in SnO2 (rutile): symmetric tilt about [1-10]", "what_changes": "the tilt angle, which is 0° on (001)", "about": "These values are gathered from the members' own records, and the series may have further members that aren't given here. A pair of members is compared in the methods that have both. The methods disagree on it if two put it in opposite orders, each by more than any stated margin, and it's otherwise too close to tell if one is within that margin. Signs are counted likewise. A percentage is null where the mean size is within the margin. Agreement between methods doesn't show that they're right.", "quantities": [{"quantity": "the boundary's energy, in J/m²", "methods_and_checks": [{"for": ["51°, (112)[1-10] symmetric tilt boundary", "87°, (111)[1-10] symmetric tilt boundary", "125°, (221)[1-10] symmetric tilt boundary"], "about": "DFT at 0 K in the DFT code, on the lowest form that a search with potentials found, but for any that was set aside. r²SCAN relaxed it, and HSE06 and PBEsol are single points, scaled to their own bulk volumes. The boundary has the crystal's own composition. The parted faces keep the boundary's repeat, with no larger reconstruction, and may keep part of the boundary. A larger repeat or a further search may find a weaker cut. Too few measurements could be compared to pass or fail our energies of oxides' boundaries. The mean error of r²SCAN was 0.83 J/m² for 2 loosely measured polycrystals, MgO and Al₂O₃ (45% of their size). Two or three ordered boundaries stood for each."}, {"for": ["141°, (331)[1-10] symmetric tilt boundary"], "about": "DFT at 0 K in the DFT code, on the lowest form that a search with potentials found, but for any that was set aside. r²SCAN relaxed it, and HSE06 and PBEsol are single points, scaled to their own bulk volumes. The boundary has the crystal's own composition. The parted faces keep the boundary's repeat, or a small multiple of it, with no larger reconstruction, and may keep part of the boundary. A larger repeat or a further search may find a weaker cut. Too few measurements could be compared to pass or fail our energies of oxides' boundaries. The mean error of r²SCAN was 0.83 J/m² for 2 loosely measured polycrystals, MgO and Al₂O₃ (45% of their size). Two or three ordered boundaries stood for each."}], "members": [{"member": "51°, (112)[1-10] symmetric tilt boundary", "r²SCAN": 1.48, "HSE06": 1.488, "PBEsol": 1.336}, {"member": "87°, (111)[1-10] symmetric tilt boundary", "r²SCAN": 1.023, "HSE06": 1.038, "PBEsol": 0.902}, {"member": "125°, (221)[1-10] symmetric tilt boundary", "r²SCAN": 1.679, "HSE06": 1.7, "PBEsol": 1.47}, {"member": "141°, (331)[1-10] symmetric tilt boundary", "note": "Few or none of the search's random starts led straight to this form, so a lower one may well exist.", "r²SCAN": 1.858, "HSE06": 1.804, "PBEsol": 1.672}], "agreement": {"margin": 0.02, "all methods": {"on_each_member's_sign": {"agree": 4, "disagree": 0}, "on_each_pair's_order": {"agree": 6, "disagree": 0}}, "HSE06 against r²SCAN": {"on_each_member's_sign": {"agree": 4, "disagree": 0}, "on_each_pair's_order": {"agree": 6, "disagree": 0}, "mean_difference": -0.0025, "mean_absolute_difference_as_percent_of_the_mean_size": 1.6, "mean_absolute_difference_in_changes_between_members_as_percent_of_their_mean_size": 8.6}, "PBEsol against r²SCAN": {"on_each_member's_sign": {"agree": 4, "disagree": 0}, "on_each_pair's_order": {"agree": 6, "disagree": 0}, "mean_difference": -0.165, "mean_absolute_difference_as_percent_of_the_mean_size": 10.9, "mean_absolute_difference_in_changes_between_members_as_percent_of_their_mean_size": 11.3}}}, {"quantity": "the work of separation, in J/m²", "methods_and_checks": [{"for": ["51°, (112)[1-10] symmetric tilt boundary", "87°, (111)[1-10] symmetric tilt boundary", "125°, (221)[1-10] symmetric tilt boundary"], "about": "DFT at 0 K in the DFT code, on the lowest form that a search with potentials found, but for any that was set aside. r²SCAN relaxed it, and HSE06 and PBEsol are single points, scaled to their own bulk volumes. The boundary has the crystal's own composition. The parted faces keep the boundary's repeat, with no larger reconstruction, and may keep part of the boundary. A larger repeat or a further search may find a weaker cut. Too few measurements could be compared to pass or fail our energies of oxides' boundaries. The mean error of r²SCAN was 0.83 J/m² for 2 loosely measured polycrystals, MgO and Al₂O₃ (45% of their size). Two or three ordered boundaries stood for each."}, {"for": ["141°, (331)[1-10] symmetric tilt boundary"], "about": "DFT at 0 K in the DFT code, on the lowest form that a search with potentials found, but for any that was set aside. r²SCAN relaxed it, and HSE06 and PBEsol are single points, scaled to their own bulk volumes. The boundary has the crystal's own composition. The parted faces keep the boundary's repeat, or a small multiple of it, with no larger reconstruction, and may keep part of the boundary. A larger repeat or a further search may find a weaker cut. Too few measurements could be compared to pass or fail our energies of oxides' boundaries. The mean error of r²SCAN was 0.83 J/m² for 2 loosely measured polycrystals, MgO and Al₂O₃ (45% of their size). Two or three ordered boundaries stood for each."}], "members": [{"member": "51°, (112)[1-10] symmetric tilt boundary", "r²SCAN": 2.92, "HSE06": 2.66, "PBEsol": 2.66}, {"member": "87°, (111)[1-10] symmetric tilt boundary", "r²SCAN": 3.07, "HSE06": 2.76, "PBEsol": 2.68}, {"member": "125°, (221)[1-10] symmetric tilt boundary", "r²SCAN": 2.03, "HSE06": 1.71, "PBEsol": 1.85}, {"member": "141°, (331)[1-10] symmetric tilt boundary", "note": "Few or none of the search's random starts led straight to this form, so a lower one may well exist.", "r²SCAN": 1.77, "HSE06": 1.55, "PBEsol": 1.53}], "agreement": {"margin": 0.04, "all methods": {"on_each_member's_sign": {"agree": 4, "disagree": 0}, "on_each_pair's_order": {"agree": 5, "disagree": 0, "too_close_to_tell": 1}}, "HSE06 against r²SCAN": {"on_each_member's_sign": {"agree": 4, "disagree": 0}, "on_each_pair's_order": {"agree": 6, "disagree": 0}, "mean_difference": -0.277, "mean_absolute_difference_as_percent_of_the_mean_size": 11.3, "mean_absolute_difference_in_changes_between_members_as_percent_of_their_mean_size": 7.3}, "PBEsol against r²SCAN": {"on_each_member's_sign": {"agree": 4, "disagree": 0}, "on_each_pair's_order": {"agree": 5, "disagree": 0, "too_close_to_tell": 1}, "mean_difference": -0.267, "mean_absolute_difference_as_percent_of_the_mean_size": 10.9, "mean_absolute_difference_in_changes_between_members_as_percent_of_their_mean_size": 13.6}}}, {"quantity": "the excess volume, in Å³/Å²", "methods_and_checks": [{"for": ["51°, (112)[1-10] symmetric tilt boundary", "87°, (111)[1-10] symmetric tilt boundary", "125°, (221)[1-10] symmetric tilt boundary"], "about": "DFT at 0 K in the DFT code, on the lowest form that a search with potentials found, but for any that was set aside. r²SCAN relaxed it, and HSE06 and PBEsol are single points, scaled to their own bulk volumes. The boundary has the crystal's own composition. The parted faces keep the boundary's repeat, with no larger reconstruction, and may keep part of the boundary. A larger repeat or a further search may find a weaker cut. Too few measurements could be compared to pass or fail our energies of oxides' boundaries. The mean error of r²SCAN was 0.83 J/m² for 2 loosely measured polycrystals, MgO and Al₂O₃ (45% of their size). Two or three ordered boundaries stood for each."}, {"for": ["141°, (331)[1-10] symmetric tilt boundary"], "about": "DFT at 0 K in the DFT code, on the lowest form that a search with potentials found, but for any that was set aside. r²SCAN relaxed it, and HSE06 and PBEsol are single points, scaled to their own bulk volumes. The boundary has the crystal's own composition. The parted faces keep the boundary's repeat, or a small multiple of it, with no larger reconstruction, and may keep part of the boundary. A larger repeat or a further search may find a weaker cut. Too few measurements could be compared to pass or fail our energies of oxides' boundaries. The mean error of r²SCAN was 0.83 J/m² for 2 loosely measured polycrystals, MgO and Al₂O₃ (45% of their size). Two or three ordered boundaries stood for each."}], "members": [{"member": "51°, (112)[1-10] symmetric tilt boundary", "r²SCAN": 0.16}, {"member": "87°, (111)[1-10] symmetric tilt boundary", "r²SCAN": -0.01}, {"member": "125°, (221)[1-10] symmetric tilt boundary", "r²SCAN": 0.07}, {"member": "141°, (331)[1-10] symmetric tilt boundary", "note": "Few or none of the search's random starts led straight to this form, so a lower one may well exist.", "r²SCAN": 0.56}]}]}